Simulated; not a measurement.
{"subject": "Diffusion of Nb in place of Al, with one Al vacancy, along the Σ3 (112)[1-10] symmetric tilt boundary of RhAl (CsCl type)", "series": ["Vacancies, alone or with a guest, diffusing along the Σ3 (112)[1-10] symmetric tilt boundary of RhAl (CsCl type), in which the moving element changes", "Diffusion of Nb in place of Al, with one Al vacancy, along grain boundaries of RhAl (CsCl type), in which the boundary changes"], "method": "Plane-wave PAW r²SCAN, at a cutoff of 450 eV, with no spin–orbit coupling, zero-point energy, tunnelling or entropy. The periodic cell has 192 sites and one defect, 9.9 Å from its images. Its size is fixed, as are the atoms at its second boundary, 14.8 Å away. The perfect crystal's cell has 128 sites, and meshes that are about as dense. A learned potential proposed the defect's forms and the hops between them, some of several atoms at once, within about 4.5 Å of the boundary. An optimiser of ours then relaxed on r²SCAN's forces the forms that might be lowest, and the forms and saddles of the lowest routes, aiming at 0.03 eV/Å, on 4 k-points and with a Gaussian smearing of 0.25 eV. Those runs had no spin. It passed by those of the host's hops that the potential, corrected by the case's DFT results, put about 0.3 eV or more under their route's top. Hops in which atoms pass from site to site in a ring round the cell, or that take an antisite about half its width from the rest of the defect, were left out. Each relaxed hop was traced from end to end, in steps that move no atom by more than about 1 Å, so a short one may have no points but its ends and its top. No frequencies were calculated. Each energy is a single point on 22 k-points, with a search for lower electronic states, extrapolated from a smearing of 0.15 eV. There the program solves a few k-points and interpolates to the rest, and the search's trials take a coarser mesh. The other methods are such single points on r²SCAN's deciding structures, on 22 k-points, scaled to their own volume of RhAl: PBEsol (360 eV, lengths × 0.9977) and RPBE (360 eV, lengths × 1.0142). Lengths, charges and moments are r²SCAN's. A route is a chain of hops that carries Nb on without end, at least partly along the named direction, and its migration barrier is its highest point over that defect's lowest form. A guest and its vacancy or extra atom travel together, within about half the cell's width, so routes on which they part are left out. Of the host's atoms only Al was sent from site to site, so forms and routes with antisites weren't sought, though any that turned up count. They could raise or lower the barrier. Each migration barrier counts from the lowest state in its own cell, so where the boundary binds the mover it can have a higher one than the crystal and still carry more.", "known_errors": "In random cases without a gap, a second search, twice as hard and on another potential, changed the easiest direction's value by 0.03 eV on average (2% of the mean value), and by over 0.1 eV in 4 of 32, and the other direction's by 0.02 eV on average (1% of the mean value), and by over 0.1 eV in 3 of 32. In tests, mostly of metals' grain boundaries, a new search in a cell of about twice the area changed the easiest direction's value by 0.15 eV on average (8% of the mean value), and by over 0.1 eV in 7 of 12, and the other direction's by 0.13 eV on average (6% of the mean value), and by over 0.1 eV in 3 of 11. One ordered boundary or interface at 0 K isn't a real one, which is more disordered and has many routes. ", "lab_check": "Too few measurements could be compared to pass or fail our migration barriers in conducting compounds. The mean error of r²SCAN was 1.56 eV for 3 loosely measured activation energies of guests in films of TiN (205% of their size, with all of ours too high). Such measurements disagree widely, and a film may have open gaps between its grains.", "clean_boundary": {"method": "r²SCAN", "crystal": "CsCl type", "sigma": 3, "disorientation_deg": 60.0, "energy_J_m2": 0.646, "excess_volume_A": 0.18, "work_of_separation_J_m2": 3.93, "roomiest_hole_radius_A": 1.9, "roomiest_hole_radius_in_the_bulk_A": 1.67, "repeat_in_coincidence_cells": 1, "found_by": "A search of 1,212 trials on interatomic potentials, ranked by the learned PET-MAD, varied the grains' slide, the boundary's number of atoms and its repeat, at the crystal's composition. r²SCAN relaxed the lowest candidates, and this is the lowest of those that ended soundly, or the simplest that ties with it."}, "in_the_perfect_crystal": [{"defect": "Nb in place of Al, with one Al vacancy", "searched": {"PET-MAD": {"starts": 20, "forms": 4, "paths": 4}, "r²SCAN": {"forms": 4, "paths": 1}}, "forms": [{"form": "A", "Nb": {"neighbours_A": {"Rh": [2.56, 2.56, 2.57, 2.57, 2.65, 2.65, 2.65, 2.65], "Al": [3.0, 3.0, 3.0, 3.0, 3.08]}, "next_atom_beyond_those_A": 4.13, "Voronoi_volume_A3": 14.0, "from_the_nearest_Al_site_A": 0.09, "Bader_charge_e": 1.44}, "emptiest_Al_site_before_it_was_emptied": {"neighbours_A": {"Rh": [2.58, 2.58, 2.58, 2.58, 2.58, 2.58, 2.58, 2.58], "Al": [2.98, 2.98, 2.98, 2.98, 2.98, 2.98]}, "next_atom_beyond_those_A": 4.21, "Voronoi_volume_A3": 13.2}, "nearest_atom_to_that_site_now_A": 2.59, "Nb_to_that_A": 2.89, "over_the_lowest_form_eV": {"r²SCAN": 0.0}}, {"form": "B", "Nb": {"neighbours_A": {"Rh": [2.58, 2.6, 2.6, 2.6, 2.62, 2.62, 2.62, 2.64], "Al": [2.99, 2.99, 3.0, 3.03, 3.03, 3.03]}, "next_atom_beyond_those_A": 4.2, "Voronoi_volume_A3": 13.7, "from_the_nearest_Al_site_A": 0.04, "Bader_charge_e": 1.47}, "emptiest_Al_site_before_it_was_emptied": {"neighbours_A": {"Rh": [2.58, 2.58, 2.58, 2.58, 2.58, 2.58, 2.58, 2.58], "Al": [2.98, 2.98, 2.98, 2.98, 2.98, 2.98]}, "next_atom_beyond_those_A": 4.21, "Voronoi_volume_A3": 13.2}, "nearest_atom_to_that_site_now_A": 2.53, "Nb_to_that_A": 5.11, "over_the_lowest_form_eV": {"r²SCAN": 0.03}}, {"form": "C", "Nb": {"neighbours_A": {"Rh": [2.58, 2.58, 2.61, 2.61, 2.61, 2.61, 2.63, 2.63], "Al": [2.99, 2.99, 3.0, 3.0, 3.03, 3.03]}, "next_atom_beyond_those_A": 4.2, "Voronoi_volume_A3": 13.7, "from_the_nearest_Al_site_A": 0.03, "Bader_charge_e": 1.46}, "emptiest_Al_site_before_it_was_emptied": {"neighbours_A": {"Rh": [2.58, 2.58, 2.58, 2.58, 2.58, 2.58, 2.58, 2.58], "Al": [2.98, 2.98, 2.98, 2.98, 2.98, 2.98]}, "next_atom_beyond_those_A": 4.21, "Voronoi_volume_A3": 13.2}, "nearest_atom_to_that_site_now_A": 2.58, "Nb_to_that_A": 4.18, "over_the_lowest_form_eV": {"r²SCAN": 0.06}}], "main_hops": [{"hop": 1, "between_forms": ["A", "A"], "atoms_that_move_A": [["Nb", 2.8]], "Nb_at_the_top": {"neighbours_A": {"Rh": [2.39, 2.39, 2.39, 2.39]}, "next_atom_beyond_those_A": 3.3, "Voronoi_volume_A3": 17.9, "Bader_charge_e": 1.43}, "top_over_its_two_ends_eV": {"r²SCAN": [3.14, 3.14]}, "top_over_the_lowest_form_eV": {"r²SCAN": 3.14}}], "lowest_route_in_any_direction": {"hops_in_a_repeat": 5, "repeat_A": 2.98, "highest_hop": 1, "migration_barrier_eV": {"r²SCAN": 3.14, "PBEsol": 3.09, "RPBE": 2.84}}}], "at_the_boundary": [{"defect": "Nb in place of Al, with one Al vacancy", "searched": {"PET-MAD": {"starts": 76, "forms": 55, "paths": 109}, "r²SCAN": {"forms": 13, "paths": 9, "further_tops_looked_at": 4}}, "forms": [{"form": "A", "Nb": {"height_A": 0.9, "neighbours_A": {"Rh": [2.57, 2.57, 2.63, 2.63, 2.78, 2.78, 2.89], "Al": [2.94, 2.94, 3.12, 3.13]}, "next_atom_beyond_those_A": 3.28, "Voronoi_volume_A3": 16.8, "from_the_nearest_Al_site_A": 0.44, "Bader_charge_e": 1.44}, "emptiest_Al_site_before_it_was_emptied": {"height_A": 1.34, "neighbours_A": {"Rh": [2.56, 2.56, 2.56, 2.57, 2.6, 2.64, 2.64], "Al": [2.68, 2.93, 2.93, 2.96, 3.03, 3.03]}, "next_atom_beyond_those_A": 3.73, "Voronoi_volume_A3": 13.7}, "nearest_atom_to_that_site_now_A": 2.24, "Nb_to_that_A": 2.24, "over_the_lowest_form_eV": {"r²SCAN": 0.0}}, {"form": "B", "Nb": {"height_A": 2.4, "neighbours_A": {"Rh": [2.5, 2.56, 2.59, 2.61, 2.61, 2.65, 2.71, 2.72], "Al": [2.98, 3.01, 3.04, 3.05, 3.12]}, "next_atom_beyond_those_A": 4.12, "Voronoi_volume_A3": 14.2, "from_the_nearest_Al_site_A": 0.12, "Bader_charge_e": 1.44}, "emptiest_Al_site_before_it_was_emptied": {"height_A": 1.34, "neighbours_A": {"Rh": [2.56, 2.56, 2.56, 2.57, 2.6, 2.64, 2.64], "Al": [2.68, 2.93, 2.93, 2.96, 3.03, 3.03]}, "next_atom_beyond_those_A": 3.73, "Voronoi_volume_A3": 13.7}, "nearest_atom_to_that_site_now_A": 2.38, "Nb_to_that_A": 2.82, "over_the_lowest_form_eV": {"r²SCAN": 0.31}}, {"form": "C", "Nb": {"height_A": 0.07, "neighbours_A": {"Rh": [2.59, 2.59, 2.59, 2.6, 2.63, 2.68, 2.68, 2.73], "Al": [3.04, 3.04, 3.07, 3.07, 3.12]}, "next_atom_beyond_those_A": 4.17, "Voronoi_volume_A3": 14.5, "from_the_nearest_Al_site_A": 0.07, "Bader_charge_e": 1.42}, "emptiest_Al_site_before_it_was_emptied": {"height_A": 2.48, "neighbours_A": {"Rh": [2.53, 2.53, 2.57, 2.59, 2.62, 2.62, 2.62, 2.62], "Al": [2.93, 2.93, 2.99, 2.99, 3.01, 3.03]}, "next_atom_beyond_those_A": 4.21, "Voronoi_volume_A3": 13.3}, "nearest_atom_to_that_site_now_A": 2.49, "Nb_to_that_A": 2.97, "over_the_lowest_form_eV": {"r²SCAN": 0.39}}, {"form": "D", "Nb": {"height_A": 1.3, "neighbours_A": {"Rh": [2.56, 2.59, 2.59, 2.62, 2.63, 2.68, 2.69], "Al": [2.74, 3.0, 3.02, 3.03, 3.11]}, "next_atom_beyond_those_A": 3.68, "Voronoi_volume_A3": 14.6, "from_the_nearest_Al_site_A": 0.08, "Bader_charge_e": 1.33}, "emptiest_Al_site_before_it_was_emptied": {"height_A": 2.48, "neighbours_A": {"Rh": [2.53, 2.53, 2.57, 2.59, 2.62, 2.62, 2.62, 2.62], "Al": [2.93, 2.93, 2.99, 2.99, 3.01, 3.03]}, "next_atom_beyond_those_A": 4.21, "Voronoi_volume_A3": 13.3}, "nearest_atom_to_that_site_now_A": 2.51, "Nb_to_that_A": 2.89, "over_the_lowest_form_eV": {"r²SCAN": 0.68}}, {"form": "E", "Nb": {"height_A": 2.37, "neighbours_A": {"Rh": [2.53, 2.53, 2.57, 2.57, 2.64, 2.7, 2.7, 2.73], "Al": [2.97, 2.97, 3.02, 3.02, 3.14]}, "next_atom_beyond_those_A": 4.12, "Voronoi_volume_A3": 14.2, "from_the_nearest_Al_site_A": 0.13, "Bader_charge_e": 1.43}, "emptiest_Al_site_before_it_was_emptied": {"height_A": 0.0, "neighbours_A": {"Rh": [2.57, 2.59, 2.65, 2.65, 2.66, 2.66, 2.66, 2.66], "Al": [3.03, 3.03, 3.03, 3.03, 3.03, 3.03]}, "next_atom_beyond_those_A": 4.21, "Voronoi_volume_A3": 14.2}, "nearest_atom_to_that_site_now_A": 2.61, "Nb_to_that_A": 2.91, "over_the_lowest_form_eV": {"r²SCAN": 0.97}}], "main_hops": [{"hop": 1, "between_forms": ["B", "D"], "atoms_that_move_A": [["Nb", 2.78]], "Nb_at_the_top": {"height_A": 1.66, "neighbours_A": {"Rh": [2.34, 2.45, 2.46, 2.63]}, "next_atom_beyond_those_A": 3.02, "Voronoi_volume_A3": 17.9, "Bader_charge_e": 1.41}, "top_over_its_two_ends_eV": {"r²SCAN": [2.23, 1.85]}, "top_over_the_lowest_form_eV": {"r²SCAN": 2.54}}, {"hop": 2, "between_forms": ["E", "C"], "atoms_that_move_A": [["Nb", 2.85]], "Nb_at_the_top": {"height_A": 1.12, "neighbours_A": {"Rh": [2.35, 2.39, 2.39, 2.54]}, "next_atom_beyond_those_A": 3.07, "Voronoi_volume_A3": 18.2, "Bader_charge_e": 1.43}, "top_over_its_two_ends_eV": {"r²SCAN": [2.27, 2.85]}, "top_over_the_lowest_form_eV": {"r²SCAN": 3.24}}], "lowest_route_along_[1-10]": {"hops_in_a_repeat": 14, "repeat_A": {"[1-10]": 4.21, "[11-1]": 0.0}, "highest_hop": 1, "migration_barrier_eV": {"r²SCAN": 2.54, "PBEsol": 2.5, "RPBE": 2.25}}, "lowest_route_along_[11-1]": {"hops_in_a_repeat": 10, "repeat_A": {"[1-10]": 0.0, "[11-1]": 5.16}, "highest_hop": 2, "migration_barrier_eV": {"r²SCAN": 3.24, "PBEsol": 3.21, "RPBE": 2.88}}}], "result": {"in the perfect crystal": {"migration_barrier_eV": {"r²SCAN": 3.14, "PBEsol": 3.09, "RPBE": 2.84}}, "along [1-10]": {"migration_barrier_eV": {"r²SCAN": 2.54, "PBEsol": 2.5, "RPBE": 2.25}}, "along [11-1]": {"migration_barrier_eV": {"r²SCAN": 3.24, "PBEsol": 3.21, "RPBE": 2.88}}, "segregation_energy_eV_negative_if_bound": {"r²SCAN": -0.57, "PBEsol": -0.52, "RPBE": -0.44}, "easiest_top_over_the_lowest_state_in_the_perfect_crystal_eV": {"r²SCAN": 1.96, "PBEsol": 1.98, "RPBE": 1.81}, "easiest_direction_less_the_perfect_crystal_eV": {"r²SCAN": -0.6, "PBEsol": -0.59, "RPBE": -0.59}, "agreement": "The methods agree on the sign. In r²SCAN, PBEsol and RPBE the migration barrier is lower along the boundary. They span 0.01 eV, or 2% of the largest.", "with_the_segregation_energy_counted": {"about": "That difference plus the segregation energy is the change in the activation energy of the flux that this defect carries, while it's dilute and in equilibrium with the perfect crystal. A strongly bound one soon fills its sites, and then gains less. Another defect may carry more.", "easiest_direction_less_the_perfect_crystal_eV": {"r²SCAN": -1.18, "PBEsol": -1.1, "RPBE": -1.03}, "agreement": "The methods agree on the sign. In r²SCAN, PBEsol and RPBE that flux has a lower activation energy along the boundary. They span 0.15 eV, or 13% of the largest."}, "log10_rates": {"about": "The common logarithm of (kT/h) exp(−E/kT), per second, with that migration barrier as E. The prefactor is assumed, and entropies and correlation are left out, so it may be off by a few powers of ten. It's for a defect that is already there.", "at_100_C": {"easiest direction": {"r²SCAN": -21.4, "PBEsol": -20.9, "RPBE": -17.5, "spread": 3.9}, "perfect crystal": {"r²SCAN": -29.5, "PBEsol": -28.8, "RPBE": -25.5, "spread": 4.0}}, "at_400_C": {"easiest direction": {"r²SCAN": -5.9, "PBEsol": -5.6, "RPBE": -3.7, "spread": 2.2}, "perfect crystal": {"r²SCAN": -10.4, "PBEsol": -10.0, "RPBE": -8.1, "spread": 2.3}}}}, "structures": {"of": "Nb in place of Al, with one Al vacancy, at the boundary, relaxed in r²SCAN", "cell_A": [[8.4246, 5.159, 0.0], [-8.4246, 5.159, 0.0], [0.0, 0.0, 29.5467]], "boundary_at_z_A": 14.77, "symbols": "Rh Rh Rh Rh Rh Rh Rh Rh Rh Rh Rh Rh Al Al Al Al Al Al Al Al Al Al Al Al Rh Rh Rh Rh Rh Rh Rh Rh Rh Rh Rh Rh Rh Rh Rh Rh Rh Rh Rh Rh Rh Rh Rh Rh Rh Rh Rh Rh Rh Rh Rh Rh Rh Rh Rh Rh Rh Rh Rh Rh Rh Rh Rh Rh Rh Rh Rh Rh Rh Rh Rh Rh Rh Rh Rh Rh Rh Rh Rh Rh Rh Rh Rh Rh Rh Rh Rh Rh Rh Rh Rh Rh Rh Rh Rh Rh Rh Rh Rh Rh Rh Rh Rh Rh Al Al Al Al Al Al Al Al Al Al Al Al Al Al Al Al Al Al Al Al Al Al Al Al Al Al Al Al Al Al Al Al Al Al Al Al Al Al Al Al Al Al Al Al Al Al Al Al Al Al Al Al Al Al Al Al Al Al Al Al Al Al Al Al Al Al Al Al Al Al Al Al Al Al Al Al Al Al Al Al Al Al Nb", "lowest_form_A": [[-2.11, 7.79, 0.0], [-4.21, 9.49, 1.37], [-4.21, 9.49, 28.17], [2.11, 2.63, 0.0], [0.0, 4.33, 1.37], [0.0, 4.33, 28.17], [2.11, 7.79, 0.0], [0.0, 9.49, 1.37], [0.0, 9.49, 28.17], [6.32, 7.79, 0.0], [4.21, 9.49, 1.37], [4.21, 9.49, 28.17], [-2.11, 5.2, 0.0], [-4.21, 6.93, 1.34], [-4.21, 6.93, 28.21], [2.11, 0.04, 0.0], [0.0, 1.77, 1.34], [0.0, 1.77, 28.21], [2.11, 5.2, 0.0], [0.0, 6.93, 1.34], [0.0, 6.93, 28.21], [6.32, 5.2, 0.0], [4.21, 6.93, 1.34], [4.21, 6.93, 28.21], [-2.11, 6.06, 2.51], [-4.21, 7.75, 3.78], [-2.1, 9.47, 4.96], [-4.21, 6.02, 6.19], [-2.1, 7.74, 7.4], [-4.21, 9.46, 8.62], [-2.1, 6.02, 9.83], [-4.21, 7.75, 11.09], [-2.09, 9.44, 12.3], [-4.2, 5.97, 13.4], [-1.96, 7.68, 14.76], [-4.2, 6.04, 16.11], [-2.1, 9.43, 17.28], [-4.2, 7.72, 18.53], [-2.09, 6.0, 19.72], [-4.21, 9.46, 20.94], [-2.1, 7.74, 22.15], [-4.21, 6.02, 23.36], [-2.1, 9.47, 24.59], [-4.21, 7.75, 25.76], [-2.1, 6.05, 27.03], [2.11, 0.9, 2.51], [0.0, 2.59, 3.78], [2.11, 4.31, 4.96], [0.0, 0.86, 6.18], [2.11, 2.59, 7.4], [0.01, 4.31, 8.61], [2.12, 0.86, 9.83], [0.01, 2.58, 11.0], [2.1, 4.28, 12.3], [0.01, 0.85, 13.4], [1.98, 2.52, 14.76], [0.01, 0.85, 16.16], [2.12, 4.27, 17.28], [0.0, 2.56, 18.55], [2.1, 0.84, 19.72], [0.01, 4.29, 20.94], [2.11, 2.58, 22.15], [0.0, 0.86, 23.36], [2.11, 4.31, 24.59], [0.0, 2.59, 25.77], [2.11, 0.89, 27.03], [2.11, 6.05, 2.51], [0.0, 7.75, 3.78], [2.11, 9.47, 4.96], [0.0, 6.02, 6.18], [2.11, 7.74, 7.39], [0.0, 9.46, 8.61], [2.11, 6.01, 9.83], [0.01, 7.74, 11.0], [2.12, 9.43, 12.26], [0.0, 6.01, 13.4], [2.11, 7.71, 14.77], [0.01, 6.01, 16.16], [2.12, 9.44, 17.29], [0.01, 7.72, 18.55], [2.12, 6.01, 19.73], [-0.0, 9.45, 20.94], [2.11, 7.74, 22.16], [0.0, 6.02, 23.37], [2.11, 9.47, 24.58], [0.0, 7.75, 25.77], [2.11, 6.05, 27.03], [6.32, 6.06, 2.51], [4.21, 7.75, 3.78], [6.32, 9.47, 4.96], [4.22, 6.02, 6.19], [6.32, 7.74, 7.39], [4.22, 9.46, 8.61], [6.32, 6.01, 9.83], [4.22, 7.73, 11.01], [6.32, 9.43, 12.26], [4.22, 6.0, 13.42], [6.33, 7.71, 14.77], [4.22, 5.99, 16.13], [6.32, 9.44, 17.29], [4.22, 7.73, 18.54], [6.31, 6.01, 19.73], [4.22, 9.46, 20.94], [6.32, 7.74, 22.16], [4.22, 6.02, 23.37], [6.32, 9.47, 24.58], [4.21, 7.75, 25.77], [6.32, 6.05, 27.03], [-2.1, 8.62, 2.48], [-4.21, 5.18, 3.73], [-2.1, 6.89, 4.95], [-4.21, 8.61, 6.19], [-2.1, 5.16, 7.4], [-4.21, 6.89, 8.63], [-2.11, 8.6, 9.86], [-4.21, 10.3, 11.08], [-2.1, 6.88, 12.3], [-2.04, 10.3, 14.83], [-2.13, 6.9, 17.24], [-4.21, 10.27, 18.45], [-2.11, 8.59, 19.7], [-4.21, 6.88, 20.9], [-2.1, 5.16, 22.14], [-4.21, 8.6, 23.36], [-2.1, 6.88, 24.59], [-4.21, 5.18, 25.81], [-2.11, 8.62, 27.06], [2.11, 3.46, 2.48], [0.0, 0.02, 3.73], [2.11, 1.73, 4.95], [0.0, 3.45, 6.18], [2.11, 0.01, 7.4], [0.0, 1.72, 8.61], [2.12, 3.44, 9.86], [0.0, 5.15, 11.05], [2.12, 1.72, 12.3], [-0.03, 3.42, 13.44], [2.05, 5.14, 14.83], [-0.01, 3.42, 16.13], [2.15, 1.74, 17.24], [0.04, 5.13, 18.49], [2.12, 3.43, 19.7], [0.0, 1.71, 20.94], [2.11, 0.0, 22.14], [0.01, 3.44, 23.36], [2.11, 1.72, 24.59], [0.0, 0.02, 25.82], [2.11, 3.46, 27.06], [2.11, 8.62, 2.48], [0.0, 5.18, 3.73], [2.11, 6.89, 4.95], [0.0, 8.61, 6.18], [2.11, 5.16, 7.4], [0.01, 6.88, 8.61], [2.11, 8.6, 9.83], [0.01, 10.31, 11.05], [2.12, 6.87, 12.3], [0.04, 8.58, 13.44], [2.12, 10.29, 14.79], [0.02, 8.58, 16.13], [2.13, 6.86, 17.25], [-0.02, 10.29, 18.49], [2.11, 8.59, 19.71], [0.01, 6.87, 20.94], [2.11, 5.16, 22.15], [0.0, 8.6, 23.36], [2.11, 6.88, 24.6], [0.0, 5.18, 25.82], [2.11, 8.62, 27.06], [6.32, 8.62, 2.48], [4.21, 5.18, 3.73], [6.32, 6.89, 4.95], [4.22, 8.61, 6.18], [6.32, 5.16, 7.4], [4.22, 6.88, 8.61], [6.32, 8.6, 9.83], [4.22, 10.31, 11.04], [6.33, 6.87, 12.3], [4.22, 8.56, 13.45], [6.32, 10.28, 14.79], [4.22, 8.57, 16.12], [6.31, 6.86, 17.25], [4.22, 10.32, 18.48], [6.33, 8.59, 19.71], [4.22, 6.87, 20.94], [6.32, 5.16, 22.15], [4.22, 8.61, 23.36], [6.32, 6.88, 24.6], [4.21, 5.18, 25.82], [6.32, 8.62, 27.06], [-4.21, 8.57, 13.87]], "top_of_the_easiest_route_A": [[-2.11, 7.79, 0.0], [-4.21, 9.49, 1.37], [-4.21, 9.49, 28.17], [2.11, 2.63, 0.0], [0.0, 4.33, 1.37], [0.0, 4.33, 28.17], [2.11, 7.79, 0.0], [0.0, 9.49, 1.37], [0.0, 9.49, 28.17], [6.32, 7.79, 0.0], [4.21, 9.49, 1.37], [4.21, 9.49, 28.17], [-2.11, 5.2, 0.0], [-4.21, 6.93, 1.34], [-4.21, 6.93, 28.21], [2.11, 0.04, 0.0], [0.0, 1.77, 1.34], [0.0, 1.77, 28.21], [2.11, 5.2, 0.0], [0.0, 6.93, 1.34], [0.0, 6.93, 28.21], [6.32, 5.2, 0.0], [4.21, 6.93, 1.34], [4.21, 6.93, 28.21], [-2.11, 6.05, 2.51], [-4.22, 7.74, 3.77], [-2.11, 9.46, 4.94], [-4.22, 6.0, 6.17], [-2.12, 7.71, 7.37], [-4.23, 9.45, 8.53], [-2.15, 5.97, 9.83], [-4.25, 7.75, 10.88], [-2.09, 9.38, 12.23], [-4.42, 5.26, 13.76], [-1.85, 7.75, 14.96], [-4.12, 6.11, 16.22], [-2.07, 9.47, 17.3], [-4.17, 7.79, 18.56], [-2.06, 6.04, 19.75], [-4.18, 9.5, 20.96], [-2.08, 7.77, 22.17], [-4.19, 6.04, 23.38], [-2.09, 9.49, 24.6], [-4.2, 7.76, 25.77], [-2.1, 6.06, 27.04], [2.1, 0.89, 2.51], [-0.01, 2.58, 3.77], [2.1, 4.29, 4.95], [-0.01, 0.84, 6.17], [2.09, 2.55, 7.38], [-0.02, 4.26, 8.6], [2.1, 0.81, 9.82], [-0.02, 2.51, 10.99], [2.09, 4.2, 12.23], [0.0, 0.81, 13.38], [2.16, 2.49, 14.74], [0.02, 0.9, 16.19], [2.17, 4.29, 17.27], [0.04, 2.61, 18.56], [2.14, 0.89, 19.74], [0.03, 4.33, 20.96], [2.13, 2.61, 22.17], [0.02, 0.88, 23.38], [2.12, 4.33, 24.6], [0.01, 2.6, 25.77], [2.11, 0.9, 27.04], [2.1, 6.05, 2.51], [-0.01, 7.74, 3.77], [2.1, 9.45, 4.95], [-0.02, 6.0, 6.17], [2.08, 7.71, 7.38], [-0.02, 9.43, 8.58], [2.09, 5.96, 9.8], [-0.03, 7.66, 10.98], [2.06, 9.31, 12.21], [-0.05, 5.97, 13.41], [2.13, 7.69, 14.78], [0.06, 6.03, 16.19], [2.16, 9.47, 17.32], [0.04, 7.76, 18.58], [2.15, 6.04, 19.74], [0.03, 9.49, 20.96], [2.13, 7.77, 22.17], [0.02, 6.04, 23.38], [2.12, 9.49, 24.6], [0.01, 7.76, 25.77], [2.11, 6.06, 27.04], [6.32, 6.05, 2.51], [4.2, 7.75, 3.77], [6.31, 9.46, 4.96], [4.2, 6.01, 6.14], [6.3, 7.72, 7.38], [4.18, 9.41, 8.6], [6.31, 5.97, 9.79], [4.19, 7.64, 10.97], [6.27, 9.37, 12.3], [4.22, 5.72, 13.42], [6.42, 7.66, 14.78], [4.25, 6.05, 16.14], [6.36, 9.46, 17.3], [4.25, 7.78, 18.54], [6.35, 6.05, 19.74], [4.24, 9.49, 20.96], [6.34, 7.77, 22.17], [4.23, 6.04, 23.38], [6.34, 9.49, 24.6], [4.22, 7.76, 25.78], [6.32, 6.06, 27.04], [-2.11, 8.61, 2.48], [-4.22, 5.17, 3.72], [-2.12, 6.87, 4.94], [-4.22, 8.59, 6.16], [-2.13, 5.14, 7.42], [-4.22, 6.83, 8.57], [-2.1, 8.54, 9.83], [-4.22, 10.24, 11.02], [-2.04, 10.28, 14.77], [-4.17, 8.64, 15.88], [-2.06, 6.9, 17.33], [-4.17, 10.34, 18.49], [-2.08, 8.63, 19.73], [-4.18, 6.91, 20.94], [-2.08, 5.19, 22.17], [-4.19, 8.63, 23.38], [-2.09, 6.9, 24.61], [-4.2, 5.19, 25.82], [-2.1, 8.63, 27.07], [2.1, 3.45, 2.48], [-0.01, 0.01, 3.73], [2.1, 1.71, 4.94], [-0.02, 3.43, 6.18], [2.09, -0.03, 7.39], [-0.01, 1.68, 8.6], [2.06, 3.41, 9.81], [-0.05, 5.1, 11.08], [2.18, 1.62, 12.32], [0.02, 3.36, 13.4], [2.05, 5.09, 14.73], [0.06, 3.44, 16.1], [2.16, 1.75, 17.25], [0.06, 5.17, 18.51], [2.15, 3.47, 19.72], [0.03, 1.75, 20.95], [2.13, 0.03, 22.16], [0.02, 3.47, 23.38], [2.12, 1.74, 24.6], [0.01, 0.03, 25.82], [2.11, 3.47, 27.07], [2.1, 8.61, 2.48], [-0.01, 5.16, 3.73], [2.1, 6.87, 4.94], [-0.01, 8.58, 6.17], [2.09, 5.13, 7.38], [-0.03, 6.83, 8.61], [2.06, 8.53, 9.83], [0.0, 10.23, 11.03], [2.08, 6.75, 12.29], [-0.0, 8.49, 13.4], [1.88, 10.25, 14.86], [0.11, 8.62, 16.18], [2.17, 6.89, 17.26], [0.03, 10.34, 18.52], [2.14, 8.63, 19.74], [0.03, 6.9, 20.96], [2.13, 5.19, 22.16], [0.02, 8.63, 23.38], [2.12, 6.9, 24.61], [0.01, 5.19, 25.82], [2.11, 8.63, 27.07], [6.32, 8.62, 2.48], [4.21, 5.17, 3.72], [6.31, 6.88, 4.94], [4.2, 8.59, 6.18], [6.3, 5.14, 7.37], [4.19, 6.83, 8.58], [6.3, 8.57, 9.86], [4.2, 10.28, 11.11], [6.32, 6.79, 12.27], [4.26, 8.09, 13.4], [6.39, 10.27, 14.8], [4.25, 8.66, 16.05], [6.33, 6.9, 17.27], [4.26, 10.36, 18.52], [6.35, 8.63, 19.73], [4.24, 6.91, 20.95], [6.34, 5.19, 22.17], [4.23, 8.63, 23.38], [6.33, 6.9, 24.61], [4.22, 5.19, 25.82], [6.32, 8.63, 27.07], [-3.37, 7.25, 13.12]]}, "run_times": ["search for forms and paths on the learned potential PET-MAD (191 atoms): 1,607 s on 16 vCPUs (AMD EPYC 9755).", "r²SCAN relaxations of forms, paths and saddles in the DFT code, 9 runs (191 atoms): 17 to 104 s each on one H100.", "force constants on the learned potential PET-MAD, from which DFT's optimiser starts, 8 runs (191 atoms): 55 to 330 s each on 8 vCPUs (AMD EPYC 9755).", "search for forms and paths on the learned potential PET-MAD, 7 runs (127 to 191 atoms): 2 to 115 s each on 8 vCPUs (AMD EPYC 9755).", "r²SCAN single point, with a search for lower electronic states, in the DFT code, 11 runs (127 to 191 atoms): 32 to 55 s each on one H100.", "PBEsol stresses of the perfect crystal, for its lattice, in the DFT code (2 atoms): 10 s on 16 vCPUs (AMD EPYC).", "PBEsol single point, with a search for lower electronic states, in the DFT code, 6 runs (127 to 191 atoms): 18 to 28 s each on one H100.", "RPBE stresses of the perfect crystal, for its lattice, in the DFT code (2 atoms): 8 s on 16 vCPUs (AMD EPYC).", "RPBE single point, with a search for lower electronic states, in the DFT code, 6 runs (127 to 191 atoms): 18 to 34 s each on one H100.", "r²SCAN single point, with a search for lower electronic states, in the DFT code, 2 runs (128 to 192 atoms): 207 to 923 s each on 16 vCPUs (AMD EPYC).", "PBEsol single point, with a search for lower electronic states, in the DFT code, 2 runs (128 to 192 atoms): 87 to 437 s each on 16 vCPUs (AMD EPYC).", "RPBE single point, with a search for lower electronic states, in the DFT code, 2 runs (128 to 192 atoms): 80 to 378 s each on 16 vCPUs (AMD EPYC).", "r²SCAN relaxations of forms, paths and saddles in the DFT code, 4 runs (127 atoms): 243 to 768 s each on 8 vCPUs (AMD EPYC 9755)."]}